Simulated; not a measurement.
{"formula": "La5In4", "space_group": "C2/m", "property": "Bader charges", "method": {"name": "r²SCAN, with Bader's analysis of the density", "program": "our DFT code", "known_error": "In our tests on over 100 crystals, our DFT code's and VASP's mean charges of an element differed by 0.01 e in the median, and by about 0.3 e at most, in perchlorates, where our DFT code's match a calculation with all the electrons."}, "notes": ["Sites are numbered by element in the order of the structure's list, and are given only where an element's atoms differ by 0.05 e or more.", "A Bader charge is not an oxidation state: in a salt it's usually smaller, and in an alloy it also counts how the atoms share the space.", "Our own script averages the atoms' charges, and gives any maximum of the density on a bond between two like atoms of a non-metal or metalloid to those atoms.", "Electrons between the atoms, as in an electride, count as an atom's unless the density has a maximum there."], "caution": "The crystal's structure or ground state is in some doubt; see the notes after the results.", "structure": {"cell": {"a": 11.773, "b": 5.007, "c": 11.255, "beta": 114.2}, "sites": [["La", "2a", 0, 0, 0], ["La", "4i", 0.0919, 0, 0.3907], ["La", "4i", 0.2502, 0, 0.8232], ["In", "4i", 0.3765, 0, 0.3877], ["In", "4i", 0.4401, 0, 0.1593]], "relaxed_in": "r²SCAN", "starting_structure": "a calculated one from the Alexandria database"}, "values": {"mean_charges_e": {"La": 1.18, "In": -1.47}, "charges_of_unlike_sites_e": {"La1": 0.99, "La2": 1.27, "La3": 1.17, "In1": -1.34, "In2": -1.6}, "mean_basin_volumes_Å3": {"La": 29.0, "In": 39.4}}, "ground_state": {"method": "r²SCAN", "program": "our DFT code", "energy_above_hull_meV_per_atom": 34, "magnetic_order": "ferromagnetic"}, "notes_on_the_results": {"notes": ["The remaining notes are on the crystal's structure and ground state.", "DFT often gives a metal weak moments that the real one lacks, so this one's may not be real."]}, "run_times": {"this_property": ["Our DFT code, r²SCAN single point with Bader charges (9 atoms, 288 k-points, spin-polarised): 61 s on 16 vCPUs (AMD EPYC)."]}}